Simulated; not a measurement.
{"formula": "Cs3LaY2Se6", "space_group": "C2/m", "property": "spin–orbit splittings at the band edges", "method": {"name": "r²SCAN with spin–orbit coupling", "program": "dft", "known_error": "In our tests on 11 semiconductors with no atom heavier than tellurium, r²SCAN's split-off energies were typically 5% under the measured ones (in Carrier and Wei, arXiv:cond-mat/0403409), while its gaps are usually too narrow, and its spin splittings have had only one test against measurement (Sakano et al., arXiv:1205.3005)."}, "notes": ["The bands, and so the gap, were made self-consistent with spin–orbit coupling, with no atom moved.", "The crystal has an inversion, which with time reversal keeps every level twofold, so no band's spins are split.", "Coordinates of k are in the reciprocal axes of the conventional cell.", "The remaining notes are on the crystal's structure and ground state.", "The gap in r²SCAN+rVV10 is typically 20 to 30% too narrow, by our tests."], "structure": {"cell": {"a": 7.439, "b": 12.883, "c": 8.681, "beta": 106.61}, "sites": [["Cs", "2a", 0, 0, 0], ["Cs", "4g", 0, 0.3361, 0], ["La", "2d", 0, 0.5, 0.5], ["Y", "4h", 0, 0.1669, 0.5], ["Se", "4i", 0.2175, 0, 0.6881], ["Se", "8j", 0.2358, 0.3274, 0.6894]], "relaxed_in": "r²SCAN+rVV10", "starting_structure": "a calculated one from the Alexandria database"}, "values": {"r²SCAN_gap_without_the_coupling_eV": 2.31, "r²SCAN_gap_with_the_coupling_eV": 2.18, "valence_top_at": "Γ", "conduction_bottom_at": "zone-boundary point k = (0, 1, 0)", "valence_split_off_energy_eV": 0.4, "valence_spin_splitting_meV": 0, "valence_spin_splitting_coefficient_α_eV_Å": 0, "conduction_spin_splitting_meV": 0, "conduction_spin_splitting_coefficient_α_eV_Å": 0}, "ground_state": {"method": "r²SCAN+rVV10", "program": "dft", "energy_above_hull_meV_per_atom": 5, "magnetic_order": "none"}, "notes_on_the_results": {"notes": ["Without the coupling, the valence edge at Γ has three levels within 175 meV. With it, the second pair of levels there lies 104 meV lower than the first, and the third 479 meV lower. That fits one threefold level which the crystal field has split, with a split-off energy of 400 meV, though the levels' orbitals weren't examined.", "Without the coupling, the conduction edge isn't a threefold level that lies clear of the other bands, so it gets no split-off energy."]}, "run_times": {"this_property": ["r²SCAN single point, 2 runs (12 atoms): 11 s (3×3×3 k-mesh) and 25 s (100 k-points) on 4 vCPUs (AMD EPYC).", "r²SCAN single point with band energies, 2 runs (12 atoms, 3×3×3 k-mesh): 11 s (bands at 51 k-points) and 13 s (bands at 77 k-points) on 16 vCPUs (AMD EPYC).", "r²SCAN single point with band energies (12 atoms, 3×3×3 k-mesh, bands at 36 k-points): 24 s on 4 vCPUs (AMD EPYC).", "r²SCAN+SOC single point with band energies (12 atoms, 3×3×3 k-mesh, with a search for the band edges over many further k-points): 11 s on 16 vCPUs (AMD EPYC).", "Together these used 13 vCPU-minutes."]}}